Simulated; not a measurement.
{"formula": "Y3Cu4Sn4", "space_group": "Immm", "property": "surface energy and work function", "of": {"face": "(0 0 1)", "terminations": ["half a plane of Y, with 2 Cu at 0.57 Å beneath it as cut", "half a plane of Y, with YSn2 at 1.93 Å beneath it as cut"]}, "method": {"name": "r²SCAN on a slab", "program": "dft", "known_error": "In our r²SCAN tests, work functions were 0.2 eV too low on average and up to 0.7 (37 faces of 16 crystals), and five elements' mean surface energies within 21% of measurement; compounds' are untested."}, "notes": ["The surface stress is rough: in our test on one face of a metal, it went from 0.8 to 1.9 N/m with the mesh and the thickness.", "The cut leaves half of one plane on each side, and a face that ends in a whole plane can have very different values.", "The cut breaks 13.0 Y–Sn (3.15 to 3.26 Å), 9.7 Y–Cu (3.16 to 3.18 Å), 6.5 Cu–Sn (2.61 Å) and 1.6 Y–Y (3.86 Å) bonds per nm², for the two new faces together.", "The slab's two sides differ, so its energy and stress are their means, and any pair of numbers is in the order of the terminations.", "The slab is bare and stoichiometric. A learned potential (PET-OMat) chose its cut and starting positions, from which r²SCAN relaxed it, with its middle held. A reconstruction may have been missed, and no other thickness was tried.", "The values leave out spin–orbit coupling."], "values": {"mean_surface_energy_J_per_m2": 1.29, "work_function_eV": [3.41, 2.7], "mean_tensile_surface_stress_averaged_over_directions_N_per_m": 0.2, "outer_atoms_move_out_from_slab_middle_A": [{"Y": -0.24}, {"Y": -0.36}]}, "structure": {"cell": {"a": 4.453, "b": 6.932, "c": 14.66}, "sites": [["Y", "2a", 0, 0, 0], ["Y", "4j", 0.5, 0, 0.3683], ["Cu", "8l", 0, 0.314, 0.3297], ["Sn", "4h", 0, 0.2023, 0.5], ["Sn", "4i", 0, 0, 0.2166]], "relaxed_in": "r²SCAN", "starting_structure": "a calculated one from the Materials Project", "slab": {"atoms": 44, "thickness_A": 14.7, "surface_cell": {"a": 6.93, "b": 8.91, "gamma": 90.0}}}, "ground_state": {"method": "r²SCAN", "program": "dft", "energy_above_hull_meV_per_atom": 0, "magnetic_order": "none"}, "notes_on_the_results": {"notes": ["Another cut of this face gives 1.29 J/m², as the mean of its two sides."]}, "run_times": {"this_property": ["The learned potential PET-OMat, first guess at the structure, which DFT may not use (11 atoms): 7 s on 4 vCPUs (AMD EPYC).", "The learned potential PET-OMat, screening and relaxations of candidate slabs, 3 runs (at most 112 atoms): from 61 s (1 face) to 7.6 min (13 faces) on 16 vCPUs (AMD EPYC), summing to 9.8 min.", "r²SCAN relaxation in a fixed cell, 4 runs (cell with vacuum): from 44 s (22 atoms, 45 k-points, 6 steps) to 1.8 min (44 atoms, 30 k-points, 6 steps) on 16 vCPUs (AMD EPYC), summing to 4.5 min.", "r²SCAN single point, 8 runs: from 40 s (11 atoms, 936 k-points) to 1.8 min (44 atoms, 56 k-points, cell with vacuum) on 16 vCPUs (AMD EPYC), summing to 7.9 min.", "Together these used 5.9 vCPU-hours.", "These runs were for 4 cuts of its faces together."]}}